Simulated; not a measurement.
{"formula": "HfRh4In3", "space_group": "I4/mmm", "property": "plasma frequency and Fermi velocity", "method": {"name": "r²SCAN", "program": "The DFT code and BoltzTraP2 26.3.1", "known_error": "In our tests on 28 metals, its plasma frequencies missed the measured ones by 13% in the median and were mostly too high, most of all in the magnets Fe and FeSn, at 1.7 and 2.6 times the measured."}, "notes": ["BoltzTraP2 interpolated the bands from 387 irreducible k-points. The sums over the Fermi surface are at 300 K, without spin–orbit coupling. The plasma frequency is Drude's, unscreened. All electrons are taken to have one mean free path λ, which isn't calculated. Correlations that make electrons heavier are left out."], "structure": {"cell": {"a": 4.378, "c": 13.824}, "sites": [["Hf", "2a", 0, 0, 0], ["Rh", "8g", 0, 0.5, 0.1234], ["In", "2b", 0, 0, 0.5], ["In", "4e", 0, 0, 0.2506]], "relaxed_in": "r²SCAN", "starting_structure": "a calculated one from the Alexandria database"}, "values": {"plasma_frequency_eV": 4.17, "rms_fermi_velocity_1e5_m_per_s": 5.51, "resistivity_times_mean_free_path_1e-16_ohm_m2": 16.3, "lowest_plasma_frequency_eV": 3.38, "highest_plasma_frequency_eV": 5.42, "resistivity_times_mean_free_path_along_best_axis_1e-16_ohm_m2": 8.94, "resistivity_times_mean_free_path_along_worst_axis_1e-16_ohm_m2": 27.6}, "ground_state": {"method": "r²SCAN", "program": "dft", "energy_above_hull_meV_per_atom": 0, "magnetic_order": "none"}, "notes_on_the_results": {"notes": ["The plasma frequency is 3.38 eV in the ab plane and 5.42 along c, with a root mean square of 4.17. On their own k-mesh, these sums have 0.36 states per eV and atom at the Fermi level.", "The resistivity times λ is 27.6 × 10⁻¹⁶ Ω m² in the ab plane and 8.94 along c, with a harmonic mean of 16.3."]}, "run_times": {"this_property": ["r²SCAN single point with band energies, 2 runs (8 atoms, 400 k-points): 16 s (bands at 65 k-points) and 24 s (bands at 161 k-points) on 4 vCPUs (AMD EPYC).", "r²SCAN single point with band energies, 3 runs (8 atoms, 400 k-points): from 13 s (bands at 320 k-points) to 14 s (bands at 387 k-points) on 16 vCPUs (AMD EPYC), summing to 40 s.", "BoltzTraP2, band interpolation and Boltzmann transport, 3 runs (8 atoms, 5 bands): from 5 s (65 irreducible k-points) to 7 s (387 irreducible k-points) on 4 vCPUs (Intel Xeon), summing to 18 s.", "Together these used 15 vCPU-minutes."]}}